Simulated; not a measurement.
{"formula": "Ca3Pt6Si2", "space_group": "Im-3m", "property": "orbital make-up of the electronic states", "method": {"name": "r²SCAN, with Löwdin's projections of the states", "program": "our DFT code", "known_error": "In our tests on 61 crystals, our DFT code and VASP agreed within 0.05 eV on a centre and 1 point on a share nine times in ten, but another choice of orbitals often changes a share by 10 to 60% of itself, and typically moves a centre by 0.1 eV, or by 0.3 for an early metal's d and 0.7 for a metal's p."}, "notes": ["Our DFT code projects the states on free atoms' orbitals, made orthogonal by Löwdin's method, and our own script averages over energy, so counts and shares are approximate.", "A shell's centre is the mean energy of the middle 80% of its filled states, over all its element's atoms, and its marks are the means around their 10% and 90% points. Its count includes its share of the bonds, so a formally empty shell has one too.", "Energies are from the Fermi level, and states are counted down to −12 eV, or −17 for Si 3p. A shell may have gaps between its marks, so its centre is a mean and needn't be a level. Weight in a distant band can pull a mark far out, and the centre too.", "Densities of states are of both spins, and are converged to about 5%, except beside narrow peaks and in dips. Those at the Fermi level are averaged over about 0.1 eV, so beside a steep edge they take in its tail.", "The rest of the states lies in shells that aren't named, such as most elements' outer s, or in no orbital, as between the atoms. Most metals' empty p shells aren't projected on, so their neighbours' counts and shares take in part of that weight.", "The empty d shell of Ca is projected on for the shares, and not for the counts.", "The d shell of Ca is wide enough to take in part of the neighbours' states, so its weight at the Fermi level can be too high.", "These states are calculated without spin–orbit coupling, which would split Pt 5d."], "caution": "The crystal's structure or ground state is in some doubt; see the notes after the results.", "structure": {"cell": {"a": 9.382}, "sites": [["Ca", "12e", 0.2965, 0, 0], ["Pt", "24h", 0, 0.3133, 0.3133], ["Si", "8c", 0.25, 0.25, 0.25]], "relaxed_in": "r²SCAN", "starting_structure": "a calculated one from the Alexandria database"}, "values": {"filled_shells": {"Pt 5d": {"electrons_per_atom": 9.1, "centre_eV": -3.72, "lower_mark_eV": -5.8, "upper_mark_eV": -1.9}, "Si 3p": {"electrons_per_atom": 3.0, "centre_eV": -4.63, "lower_mark_eV": -7.3, "upper_mark_eV": -1.0}}, "states_at_the_fermi_level_per_eV_per_atom": 0.3, "mean_states_per_eV_per_atom_in_ranges_from_the_fermi_level": {"−1.5 to 0 eV": 0.35, "−0.3 to 0 eV": 0.25, "0 to 0.3 eV": 0.34, "0 to 1.5 eV": 0.48}, "shares_at_the_fermi_level_percent": {"Pt 5d": 35, "Si 3p": 23, "Ca 3d": 16, "the rest": 27}, "states_at_the_fermi_level_per_eV_per_atom_of_its_element": {"Ca 3d": 0.17, "Pt 5d": 0.19, "Si 3p": 0.37}}, "ground_state": {"method": "r²SCAN", "program": "our DFT code", "energy_above_hull_meV_per_atom": 71, "magnetic_order": "antiferromagnetic"}, "notes_on_the_results": {"notes": ["Within 1.5 eV of the Fermi level the density of states, per eV and atom and averaged over about 0.1 eV, is highest (0.76) at +1.05 eV. Within 1.5 eV of the Fermi level it is lowest (0.21) at +0.55 eV.", "The remaining notes are on the crystal's structure and ground state.", "Each spin is spread over several atoms or lies between them. The spin density's absolute value adds up to 0.44 μB per formula unit, and the moments within atomic spheres, without their signs, to 0.08. The state that counts as parallel spins has a net moment of 0.44 μB per formula unit. DFT often gives a metal weak moments that the real one lacks, so this one's may not be real.", "A further run with spin–orbit coupling ended with markedly other moments than the ground state's, which may or may not be the coupling's doing."]}, "run_times": {"this_property": ["Our DFT code, r²SCAN single point with density of states, 2 runs (44 atoms, 4×4×4 k-mesh, 7×7×7 k-mesh for the density of states, spin-polarised): 9.8 to 10 min each on 4 vCPUs (Intel Xeon).", "Our DFT code, r²SCAN single point with density of states, 2 runs (44 atoms, 4×4×4 k-mesh, 7×7×7 k-mesh for the density of states, spin-polarised): 6.5 to 13 min each on 16 vCPUs (Intel Xeon).", "Together these used 6.5 vCPU-hours.", "Of these, the runs added for the analysis of the shells (methods run: r²SCAN) used 2.4 vCPU-hours.", "Of these, the runs added for the analysis of the Fermi level (methods run: r²SCAN) used 4.2 vCPU-hours.", "A calculation may also rest on runs that weren't added for it."]}}